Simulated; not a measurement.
{"material": "amorphous SiO₂/largely crystalline HfO₂ with an oxide layer of 50% Dy and 50% Pr", "family": "dipole layers between amorphous silica and largely crystalline hafnia", "design": {"dopant": "Pr", "codopant": "Dy", "share": 50}, "added_cations_1e14_per_cm2": {"Dy": 3.63, "Pr": 3.63}, "method": "Learned potentials made this structure. NEP89 quenched the two films, and PET-MAD relaxed them, and then, with every mass set to 25 u, melted the middle of the stack at 5000 K, held it at 3200 K for 4.5 ps, cooled it to 1400 K in 9 ps and then to 100 K, and relaxed it. r²SCAN in our DFT code at 500 eV (PAW, Γ point, dipole correction) then relaxed it for up to 12 steps, towards 0.12 eV/Å. Atoms tagged 0 stayed where the potentials put them, and those tagged 2 moved as one body. The undoped stacks' and crystalline oxides' values were calculated beforehand in our DFT code, with the same PAW files. A threshold shift is the vacuum step of a blank, which is the same stack with a layer of HfO₂, less this stack's. The learned potential is poor for open 4f shells, so it melted Y in place of Dy, and only the DFT relaxation tells the two apart. There Dy is trivalent, with its 4f electrons held in the core, so their levels are left out of the gap. The learned potential is poor for open 4f shells, so it melted La in place of Pr, and only the DFT relaxation tells the two apart. There Pr is trivalent, with its 4f electrons held in the core, so their levels are left out of the gap.", "check_against_measurements": "This method missed its check: for six elements, differences between mean shifts were 0.32 V off, where 0.25 was allowed and predicting no change gives 0.44. That supports a large change's direction, and not its size. The other quantities are unchecked. Measured with Dy alone, in other stacks: about −0.25 V from a 1 nm cap, of which an unknown share reached the interface (Van Elshocht et al., Journal of Vacuum Science and Technology B 27, 209, 2009). No measured shift was compared for Pr.", "limits": "There is no silicon channel, gate metal or fixed charge, and the layer was put at the interface by hand. The potentials have no explicit long-range electrostatics. PET-MAD's energies favour large dipoles more than r²SCAN's do, so it probably exaggerates differences between layers. The slab's free faces can set its gap. The melt's height is fixed by an assumed volume for each oxide, which the added thickness mostly repeats.", "note": "This is one small glass. Its step scatters from glass to glass by 0.6 to 1.2 V, depending on the layer, so only the mean of many is a prediction. A state's shares are as our DFT code divides it among the atoms, and another division would give other shares.", "caution": "Some of these results are doubtful; see the notes after them.", "zero_of_the_shifts": "The blank only adds HfO₂ to HfO₂, which should shift nothing, yet its vacuum step lies 0.26 ± 0.05 V from that of the stack with no layer, for an unknown cause. So the zero of these shifts is unsure by about that much, and those from the blank were mostly more negative than the measured ones.", "threshold_shift_of_all_cells_V": {"mean": -0.549, "standard_error": 0.068, "cells": 128, "mean_from_the_stack_with_no_layer": -0.284}, "r2SCAN": {"vacuum_step_hafnia_less_silica_eV": -2.364, "slab_gap_eV": 3.586, "highest_filled_state_shares": {"O": 0.95, "Si": 0.01, "Hf": 0.02, "Pr": 0.01, "Dy": 0.02}, "lowest_empty_state_shares": {"O": 0.39, "Si": 0.0, "Hf": 0.6, "Pr": 0.0, "Dy": 0.0}, "threshold_shift_V": 0.42, "largest_force_left_eV_per_angstrom": 0.371, "dopants": {"Dy": {"effective_coordination_number": 5.46, "oxygen_bond_angstrom": 2.253, "share_of_its_oxygens_on_Si": 0.61, "share_of_its_oxygens_on_Hf": 0.39}, "Pr": {"effective_coordination_number": 4.82, "oxygen_bond_angstrom": 2.397, "share_of_its_oxygens_on_Si": 0.56, "share_of_its_oxygens_on_Hf": 0.39}}, "Si_O_Si_bridges": 40, "oxygens_on_one_Si": 16, "O_O_bonds": 0}, "structure_from_the_learned_potentials": {"cell_angstrom": [10.5, 10.5, 29.0], "elements": "O O O O O Si Si O Si Si Si Si O O O O O O Si O O O Si O Si Si O Si Si O O O O O O Si O O O O Si O O O O Si Si Si O O O Si Si Si O O O O O O O Si O O O Si O O Si Si O O Hf Hf O Hf Hf O Hf O O O O O Hf O O O O Hf O O Hf Hf Hf Hf Hf O Hf O O Hf Hf O O O O O O O O Hf O O Hf O Hf O O O O O Hf O O Hf O O O O O Hf O O O O Hf O Hf O O O Hf O Pr Pr Pr Pr Dy O O O Dy O Dy O O O O O O O Dy O", "tags": "11100010101011010011110001001100010111001110101101010011110111000111000021212112221112111112212111112221211122222222222121111112212221112112122211111111111111111111", "positions_angstrom": [[7.37, 0.53, 9.764], [1.112, 7.903, 9.355], [1.411, 9.491, 11.402], [3.056, 2.138, 5.172], [9.836, 2.84, 7.464], [6.588, 8.017, 8.421], [8.876, 6.125, 12.018], [6.633, 6.939, 7.217], [2.689, 8.233, 9.162], [5.746, 5.693, 6.729], [4.959, 3.093, 14.419], [9.728, 3.36, 5.91], [9.47, 9.698, 10.475], [3.962, 2.118, 13.524], [7.892, 8.933, 8.266], [3.591, 4.544, 11.906], [4.562, 0.267, 6.339], [6.863, 2.815, 7.404], [6.451, 7.822, 11.458], [9.646, 6.193, 13.439], [7.755, 1.075, 12.335], [6.46, 7.298, 9.879], [1.737, 2.535, 6.005], [1.404, 1.349, 7.081], [3.181, 6.99, 6.584], [0.58, 6.43, 9.794], [0.522, 5.616, 8.414], [4.098, 9.515, 7.206], [10.411, 9.937, 11.817], [3.655, 10.135, 12.625], [2.936, 9.624, 8.357], [5.341, 8.984, 8.095], [10.031, 4.957, 6.035], [0.093, 1.087, 11.999], [1.696, 6.51, 6.183], [1.988, 4.743, 11.958], [3.499, 8.342, 10.559], [2.687, 7.778, 13.012], [3.284, 7.019, 8.219], [5.412, 4.876, 8.09], [3.91, 1.172, 12.205], [0.61, 1.797, 9.554], [3.78, 3.862, 15.322], [1.871, 3.975, 6.774], [1.787, 5.356, 13.456], [6.883, 3.196, 5.81], [9.575, 7.904, 17.482], [1.124, 1.976, 11.075], [3.531, 8.483, 6.083], [5.681, 4.364, 13.682], [0.426, 2.668, 5.049], [2.836, 8.934, 11.926], [5.512, 3.273, 8.204], [0.095, 1.511, 8.037], [9.709, 6.43, 10.634], [6.306, 9.405, 11.518], [1.689, 5.82, 10.785], [0.992, 3.477, 11.681], [6.562, 4.777, 5.68], [5.331, 1.268, 11.478], [10.171, 9.245, 13.266], [8.581, 10.138, 9.138], [9.449, 0.382, 7.939], [4.343, 6.039, 6.004], [8.344, 2.953, 5.202], [6.737, 0.466, 11.285], [5.584, 2.971, 9.734], [7.86, 7.404, 12.128], [0.892, 5.282, 6.875], [4.426, 1.811, 5.962], [4.299, 2.592, 7.386], [5.72, 2.302, 5.114], [7.281, 1.772, 23.52], [0.487, 2.448, 19.778], [2.028, 0.628, 23.94], [1.354, 5.511, 18.971], [3.78, 1.779, 23.52], [3.55, 5.858, 18.786], [7.194, 8.723, 19.602], [2.025, 5.882, 23.948], [0.278, 3.032, 21.941], [9.028, 8.322, 23.889], [5.751, 5.821, 16.675], [2.474, 1.806, 19.316], [3.742, 0.155, 19.216], [5.533, 0.628, 23.943], [1.858, 4.616, 17.257], [4.817, 3.749, 17.98], [1.808, 9.151, 15.393], [7.33, 1.79, 19.617], [6.912, 10.443, 18.697], [0.276, 5.557, 22.133], [3.776, 7.032, 23.518], [0.483, 8.634, 19.785], [9.029, 9.69, 22.411], [3.825, 5.251, 16.822], [6.372, 5.177, 18.57], [5.115, 1.618, 19.791], [8.991, 3.54, 17.592], [10.252, 4.263, 19.278], [9.026, 5.88, 23.951], [0.278, 1.775, 23.521], [5.53, 9.693, 22.415], [6.001, 6.992, 19.494], [5.528, 5.884, 23.947], [2.037, 9.838, 20.234], [7.63, 3.77, 19.303], [2.074, 4.142, 20.311], [7.281, 0.307, 22.123], [5.528, 3.07, 23.895], [9.029, 3.067, 23.903], [2.027, 9.696, 22.411], [2.025, 8.323, 23.884], [0.277, 8.283, 21.931], [7.279, 7.029, 23.52], [0.277, 0.31, 22.125], [9.028, 4.439, 22.428], [7.288, 3.03, 21.942], [5.524, 8.324, 23.89], [6.022, 2.203, 15.184], [3.779, 8.284, 21.932], [8.365, 0.406, 15.249], [3.968, 3.309, 19.753], [0.179, 2.267, 17.781], [5.295, 9.301, 15.647], [3.555, 8.908, 16.3], [10.44, 9.283, 17.82], [7.283, 8.279, 21.933], [3.777, 5.556, 22.135], [1.895, 7.159, 20.118], [3.782, 0.31, 22.127], [5.528, 4.444, 22.425], [2.03, 3.07, 23.895], [5.418, 4.508, 20.386], [9.242, 1.568, 20.098], [3.59, 0.409, 17.237], [0.276, 7.031, 23.517], [7.695, 2.042, 17.623], [4.003, 7.499, 19.938], [9.027, 0.623, 23.941], [8.15, 5.422, 17.528], [7.28, 5.556, 22.134], [2.025, 4.443, 22.424], [3.78, 3.032, 21.938], [7.841, 5.897, 15.308], [5.885, 4.558, 11.194], [2.052, 2.232, 16.356], [8.877, 2.219, 13.876], [6.578, 0.469, 16.369], [8.91, 3.908, 15.597], [8.025, 8.081, 17.871], [2.686, 1.597, 11.225], [3.965, 6.032, 13.61], [3.622, 8.628, 18.363], [10.31, 10.085, 15.48], [9.073, 9.177, 20.306], [10.383, 6.954, 18.569], [3.302, 6.862, 15.698], [5.368, 6.896, 12.205], [9.756, 7.54, 15.918], [0.508, 1.537, 14.98], [8.083, 4.726, 11.947], [0.877, 7.302, 14.187], [5.217, 9.35, 20.293]]}, "structure_after_r2SCAN": {"cell_angstrom": [10.5, 10.5, 29.0], "elements": "O O O O O Si Si O Si Si Si Si O O O O O O Si O O O Si O Si Si O Si Si O O O O O O Si O O O O Si O O O O Si Si Si O O O Si Si Si O O O O O O O Si O O O Si O O Si Si O O Hf Hf O Hf Hf O Hf O O O O O Hf O O O O Hf O O Hf Hf Hf Hf Hf O Hf O O Hf Hf O O O O O O O O Hf O O Hf O Hf O O O O O Hf O O Hf O O O O O Hf O O O O Hf O Hf O O O Hf O Pr Pr Pr Pr Dy O O O Dy O Dy O O O O O O O Dy O", "tags": "11100010101011010011110001001100010111001110101101010011110111000111000021212112221112111112212111112221211122222222222121111112212221112112122211111111111111111111", "positions_angstrom": [[7.389, 0.576, 9.662], [1.095, 7.912, 9.348], [1.376, 9.552, 11.34], [3.056, 2.138, 5.172], [9.836, 2.84, 7.464], [6.588, 8.017, 8.421], [8.868, 6.008, 11.947], [6.633, 6.939, 7.217], [2.678, 8.236, 9.154], [5.746, 5.693, 6.729], [4.825, 3.158, 14.245], [9.728, 3.36, 5.91], [9.431, 9.653, 10.411], [4.271, 2.248, 12.995], [7.892, 8.933, 8.266], [3.555, 4.646, 11.883], [4.562, 0.267, 6.339], [6.863, 2.815, 7.404], [6.467, 7.864, 11.477], [9.633, 6.058, 13.352], [7.182, 1.557, 12.125], [6.454, 7.327, 9.899], [1.737, 2.535, 6.005], [1.404, 1.349, 7.081], [3.181, 6.99, 6.584], [0.539, 6.447, 9.771], [0.522, 5.616, 8.414], [4.098, 9.515, 7.206], [10.359, 9.911, 11.725], [3.543, 10.196, 12.648], [2.936, 9.624, 8.357], [5.341, 8.984, 8.095], [10.031, 4.957, 6.035], [-0.06, 1.083, 11.914], [1.696, 6.51, 6.183], [1.941, 4.763, 11.955], [3.465, 8.361, 10.565], [2.574, 7.817, 12.975], [3.284, 7.019, 8.219], [5.412, 4.876, 8.09], [3.878, 1.113, 11.918], [0.53, 1.862, 9.542], [3.481, 3.873, 14.96], [1.871, 3.975, 6.774], [1.728, 5.388, 13.427], [6.883, 3.196, 5.81], [9.184, 7.906, 17.183], [1.023, 1.995, 11.055], [3.531, 8.483, 6.083], [5.694, 4.453, 13.686], [0.426, 2.668, 5.049], [2.775, 8.975, 11.909], [5.512, 3.273, 8.204], [0.095, 1.511, 8.037], [9.63, 6.428, 10.561], [6.591, 9.448, 11.579], [1.605, 5.82, 10.784], [0.936, 3.474, 11.721], [6.562, 4.777, 5.68], [4.996, 0.776, 10.826], [10.04, 9.188, 13.124], [8.573, 10.14, 9.094], [9.449, 0.382, 7.939], [4.343, 6.039, 6.004], [8.344, 2.953, 5.202], [6.58, 0.529, 11.08], [5.6, 2.999, 9.75], [7.776, 7.208, 12.171], [0.892, 5.282, 6.875], [4.426, 1.811, 5.962], [4.299, 2.592, 7.386], [5.72, 2.302, 5.114], [6.89, 1.773, 23.214], [0.127, 2.436, 19.479], [1.637, 0.63, 23.634], [0.958, 5.508, 18.675], [3.389, 1.78, 23.214], [3.137, 5.871, 18.472], [6.804, 8.714, 19.286], [1.634, 5.883, 23.642], [-0.114, 3.033, 21.635], [8.637, 8.323, 23.583], [5.32, 5.828, 16.298], [2.124, 1.806, 19.032], [3.397, 0.16, 18.953], [5.141, 0.63, 23.637], [1.451, 4.576, 16.964], [4.402, 3.763, 17.677], [1.519, 9.243, 15.216], [6.978, 1.751, 19.281], [6.491, 10.421, 18.388], [-0.116, 5.559, 21.827], [3.384, 7.033, 23.212], [0.099, 8.632, 19.481], [8.637, 9.691, 22.105], [3.4, 5.225, 16.532], [5.98, 5.186, 18.198], [4.762, 1.636, 19.518], [8.646, 3.515, 17.286], [9.857, 4.258, 18.996], [8.634, 5.881, 23.645], [-0.114, 1.776, 23.215], [5.138, 9.694, 22.109], [5.61, 6.992, 19.154], [5.136, 5.886, 23.641], [1.64, 9.845, 19.936], [7.182, 3.723, 18.919], [1.69, 4.142, 20.009], [6.889, 0.308, 21.817], [5.136, 3.072, 23.589], [8.638, 3.068, 23.597], [1.636, 9.697, 22.105], [1.633, 8.324, 23.578], [-0.114, 8.285, 21.625], [6.887, 7.03, 23.214], [-0.114, 0.312, 21.819], [8.636, 4.44, 22.122], [6.896, 3.031, 21.636], [5.133, 8.326, 23.584], [5.56, 2.227, 15.288], [3.387, 8.285, 21.626], [8.108, 0.524, 14.796], [3.605, 3.31, 19.466], [-0.147, 2.254, 17.51], [5.039, 9.232, 15.443], [3.264, 8.96, 16.073], [10.036, 9.29, 17.533], [6.891, 8.28, 21.627], [3.386, 5.558, 21.829], [1.502, 7.153, 19.826], [3.39, 0.311, 21.821], [5.137, 4.446, 22.119], [1.638, 3.071, 23.589], [5.023, 4.552, 20.078], [8.878, 1.579, 19.825], [3.235, 0.423, 16.986], [-0.115, 7.032, 23.211], [7.503, 1.915, 17.338], [3.62, 7.476, 19.645], [8.635, 0.625, 23.635], [7.755, 5.397, 17.197], [6.889, 5.557, 21.828], [1.634, 4.444, 22.118], [3.388, 3.033, 21.632], [7.558, 5.827, 14.939], [5.844, 4.62, 11.189], [1.798, 2.225, 16.169], [8.818, 2.365, 13.49], [6.383, 0.412, 16.019], [8.614, 3.842, 15.303], [7.637, 8.087, 17.569], [2.557, 1.578, 11.124], [3.888, 6.136, 13.572], [3.256, 8.643, 18.113], [10.003, 10.139, 15.218], [8.676, 9.169, 20.005], [9.992, 6.949, 18.267], [2.846, 6.906, 15.547], [5.307, 7.036, 12.222], [9.392, 7.552, 15.632], [0.297, 1.563, 14.719], [8.101, 4.585, 11.886], [0.768, 7.289, 14.164], [4.844, 9.346, 20.014]]}, "notes_on_the_results": {"known_limit": "Where our DFT code holds a lanthanide's 4f shell in the core, it uses pslibrary's PAW files with an added f projector. That projector was set by agreement with VASP, so a repeat in VASP isn't wholly independent. "}, "run_times": ["melt and quench of 2 cells with the learned potential PET-MAD, 64 runs (164 atoms): 3,172 to 6,674 s each on 4 vCPUs (AMD EPYC, Intel Xeon).", "r²SCAN relaxation in our DFT code, 128 runs (164 atoms): 151 to 1,107 s each on 16 vCPUs (AMD EPYC, Intel Xeon).", "HSE06 single point in our DFT code, 4 runs (164 atoms): 592 to 872 s each on 16 vCPUs (AMD EPYC, Intel Xeon)."]}